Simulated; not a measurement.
{"formula": "Ti2MoFe5B2", "space_group": "P4/mbm", "property": "plasma frequency and Fermi velocity", "method": {"name": "r²SCAN", "program": "The DFT code and BoltzTraP2 26.3.1", "known_error": "In our tests on 28 metals, its plasma frequencies missed the measured ones by 13% in the median and were mostly too high, most of all in the magnets Fe and FeSn, at 1.7 and 2.6 times the measured."}, "notes": ["BoltzTraP2 interpolated the bands from 255 irreducible k-points. The sums over the Fermi surface are at 300 K, without spin–orbit coupling. The plasma frequency is Drude's, unscreened. All electrons are taken to have one mean free path λ, which isn't calculated. Correlations that make electrons heavier are left out.", "The remaining notes are on the crystal's structure and ground state.", "r²SCAN puts the magnetic metals Cr, Fe and Co too low in energy beside many of their compounds, so one that has been made can seem unstable, most of all where that element is among its competing phases."], "caution": "Some of these results are doubtful; see the notes after them.", "values": {"plasma_frequency_eV": 1.02, "rms_fermi_velocity_1e5_m_per_s": 2.29, "resistivity_times_mean_free_path_1e-16_ohm_m2": 113, "lowest_plasma_frequency_eV": 0.96, "highest_plasma_frequency_eV": 1.05, "resistivity_times_mean_free_path_along_best_axis_1e-16_ohm_m2": 106, "resistivity_times_mean_free_path_along_worst_axis_1e-16_ohm_m2": 130}, "structure": {"cell": {"a": 8.631, "c": 2.869}, "sites": [["Ti", "4g", 0.174, 0.674, 0], ["Mo", "2a", 0, 0, 0], ["Fe", "2c", 0, 0.5, 0.5], ["Fe", "8j", 0.0706, 0.2179, 0.5], ["B", "4g", 0.3797, 0.8797, 0]], "relaxed_in": "r²SCAN", "starting_structure": "a calculated one from the Alexandria database"}, "ground_state": {"method": "r²SCAN", "program": "dft", "energy_above_hull_meV_per_atom": 192, "magnetic_order": "none"}, "notes_on_the_results": {"notes": ["The plasma frequency is 1.05 eV in the ab plane and 0.96 along c, with a root mean square of 1.02. On their own k-mesh, these sums have 0.081 states per eV and atom at the Fermi level.", "The resistivity times λ is 106 × 10⁻¹⁶ Ω m² in the ab plane and 130 along c, with a harmonic mean of 113.", "In this method it has few carriers, whose number rests on a slight overlap of the bands, so these figures are only rough."]}, "run_times": {"this_property": ["r²SCAN single point with band energies, 5 runs (20 atoms, 224 k-points): from 10 s (bands at 54 k-points) to 41 s (bands at 320 k-points) on 16 vCPUs (AMD EPYC), summing to 2.4 min.", "BoltzTraP2, band interpolation and Boltzmann transport, 3 runs (20 atoms, 12 bands): from 3 s (54 irreducible k-points) to 3 s (255 irreducible k-points) on 4 vCPUs (Intel Xeon), summing to 9 s.", "Together these used 39 vCPU-minutes."]}}